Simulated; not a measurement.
{"film": "Rh", "face": "Rh(100)", "precursor": "Rh(CH2CHCH2)(CO)2", "co_reactants": ["O2"], "about": "A calculated cycle of thermal atomic layer deposition (ALD), in growth on one face of the film itself, so it says nothing of nucleation on another material. Its values are calculated, and use a measurement only where they say so. The precursor and the process may never have been tried, and volatility wasn't calculated. * marks an adsorbed species, (g) a gas and (s) a solid. Formulas show which atoms are joined, and no multiple bonds.", "caveat": "In rev-vdW-DF2's tests of this slab with Cl, CO and an adatom, a finer k-mesh than the energies' moved an energy of adsorption by up to 0.01 eV (0.6%), a wider cell (where the site was the same) by 0.007 eV (0.4%), and more held layers by 0.02 eV (1.1%), where the percentages are of those energies' mean size.", "series": ["Thermal ALD on Rh(100) with O2, in which the metal's precursor changes", "Thermal ALD on Rh(100) from Rh(CH2CHCH2)(CO)2, in which the co-reactant changes", "Thermal ALD from Rh(CH2CHCH2)(CO)2 and O2, in which the film or its face changes"], "conditions": "Rh(CH2CHCH2)(CO)2 at 10 Pa for 2 s, then O2 at 100 Pa for 10 s, each followed by 5 s in vacuum.", "method": {"slab": "The slab was cut from the crystal at rev-vdW-DF2's lattice (a = 3.811 Å), and is 7.6 Å thick, with its lowest 60% of atoms held. In rev-vdW-DF2 its surface energy is 14% above that of the lowest face that was tried, (111).", "dft": "Plane-wave PAW DFT in our DFT code. Each adsorbed fragment and each step was calculated alone on a slab about 11 to 14 Å wide. Learned potentials proposed poses and paths, and rev-vdW-DF2 gave the structures and the adsorbates' harmonic vibrations. r²SCAN+rVV10, optB88-vdW and RPBE are single points on those. optB88-vdW is close kin to rev-vdW-DF2, so their agreement shows little. RPBE has no dispersion, and can leave a molecule unbound on those structures, which acts as a false barrier to its landing, so its kinetics means little for bulky precursors.", "network": "The steps were listed by rule: the loss of each ligand, the scissions of small fragments, chosen transfers of H and of ligands, and the ways to volatile products. A step outside that list may be faster. A metal complex or silane that any of our cycles doses is taken only in the pose in which it lands, even where a step makes it on the face. Some have a form that is lower by 0.2 to about 2 eV, so such a step can be far too slow. A larger ligand breaks down only by the one or two routes that a rough search with the learned potential PET-MAD found easiest, and takes H in one order. That choice matters: for one Ru precursor, adding other cycles' carbon fragments cut the growth 7 to 600 times, and the precursor's own deposition thousands of times.", "rates": "Harmonic transition-state theory, on the adsorbates' own modes less a saddle's lowest, with those under 50 cm⁻¹ raised to that, and ideal gases with their full entropy. There's no tunnelling, and equivalent paths count once. Diffusion and a molecule's landing in its adsorbed state are assumed to have no barrier. An atom joins or leaves a solid, with no barrier, as a bare adatom. On a flat face a lone one usually lies well above the solid, so the last ligand may leave more easily at a real step or island. A metal atom can also do so with one of the face's O, as at a kink, and in a further run with one halogen. Either can give etching, which may or may not be real. Where DFT's layers of a compound film's own elements, or of Al or Zn, gather into islands, atoms also pass straight between those and the solids, which can speed etching as well as growth, though a step's values are a lone adatom's. Other atoms first have to leave theirs.", "simulation": "Our own mean-field rate equations, with 15 sites a nm² and nothing fitted to measurements, ran from the clean face for up to 100 cycles. Residues can go on building up for thousands, so even a growth that isn't marked as still changing may later fall, or stop. By-products never return, one with a metal, Si or B but no C or H leaves no faster than its vapour pressure in that functional allows (where it isn't also a reactant, and the calculated solids and 100 Pa of O2 can make it up; RPBE's is often many powers of ten above the others', and can give false etching), and the face keeps its structure. In a cycle, residues stay on top and block the face, and a solid that their chemical potentials favour is only noted. The precursor was also run by itself, on the steps that all its cycles on this face share, and once more with its metal's carbides, nitrides, oxides and phosphides free to grow and one atomic layer of the film within reach. Any carbon of its own can also become graphite, with no barrier, in a third such run, and in no other. In those three its own O, and its N except on a nitride, are crowded as its other fragments are. No other solid has a surface of its own, so the model can miss the growth of an oxide that ends a real window. The cycles ended sooner only where they repeated exactly, or were very slow to integrate. Any others are marked as still changing if their deposit varied by over 5% plus 0.005 atoms a nm² in the last 30, unless they swing. A swing's mean can depend on the time steps. Bare foreign adatoms that are under 1e-20 a site name no solid, unless the face also holds islands of them, or bare carbon chains.", "crowding": "A fragment's binding weakens as in DFT's layers of it, or of one with the same two or more atoms other than H, and steeply beyond the densest, which a small cell can make too sharp for a large ligand. Any other, and NH3, is raised by the layer's spreading pressure times its van der Waals footprint, and if it's volatile by at most its binding. Any attraction in DFT's layers is left out, unless single atoms gather into islands. A gas with a calculated vapour pressure counts as volatile above 1e-4 Pa, a sharp switch that can itself start or stop the growth. Only this cycle's own layers lend their curves, so another cycle on this face may crowd the same fragment differently. A molecule that may lie on top of the layer takes almost no room, so one that evaporates slowly can pile up past a layer. A metal complex's saddle is raised as its reactants are, and any other by the mean of its two sides. There are no hydrogen bonds between unlike species, so NH3 and H2O are hindered too much. In 5678 of our rev-vdW-DF2 calculations of a fragment or a saddle in a layer of another, made after this rule was chosen, the mean rise was 0.52 eV, and 0.80 eV by this rule, whose mean error was 0.50 eV (77% of the rises' mean size). 40% of those layers were of O, CO, Cl or F, and 75% on pure metals. A full layer can jam, since a step's products need their whole size in it, which can give a false lack of growth. Growth can be very sensitive to those sizes: making one residue 7% smaller cut one cycle's a hundredfold, and giving fragments that differ only in H their own sizes, in place of one, moved some onsets by over 200 K, in several functionals alike. The model also assumes that H crowds only H, that bare metal atoms crowd only each other, that a co-reactant's own O, N, halogen, Si, B, Al or Zn species crowd only each other (but for O beside a halide or oxide precursor), and that all the rest crowd each other. In DFT's layers those groups do crowd each other. The assumption stands in for a real layer's defects and for reactions on top of it, so the groups' amounts can add up to more than a real face holds. One further run has a single group. Where a layer was calculated in two cells, and its lone fragment binds more strongly in the wider one than in the narrower, that gain is left out, as is any smaller repulsion."}, "checks_against_measurements": ["This model missed our pass mark against published processes (70% of each outcome right, and temperatures within 50 K, better than guessing their median and 75% in order). So did an earlier version, whose cases guided its changes. It ran at its own doses, on flat faces, and is fitted to no case, but wasn't built blind to any. Growth counted, self-limited or not, at any temperature that the paper tried, unless one foreign solid stayed favoured. The figures are rev-vdW-DF2's. Its new cases are too few for a pass. Of 6 processes that grew the metal, it grew it in 3, but all of those are just old cases with one more dose. In 6 that grew an oxide or a nitride, it grew no metal, but nothing else either. For 7 precursors, its temperatures of decomposition were a mean 219 K from the published ones (42% of the absolute temperature; +162 K with its sign), or 120 K (23%; +40 K) if their carbon can become graphite, against 85 K for guessing their median. Many of the published ones are only upper bounds, and one is disputed. On the old cases, which are no test of the changes, it grew the metal in 19 of the 24 that did (RPBE in 4, and rev-vdW-DF2 in 2 if every adsorbate crowds every other), and wrongly in 3 of the 11 that didn't. It was off by 78 K (16%; +58 K) in 18 lowest reported temperatures of growth, against 47 K for guessing, and by 267 K (50%; +255 K) in 8 of decomposition, or 126 K (24%; +37 K) with graphite, against 86 K. Temperatures outside 50 to 650 °C count as those ends, and without graphite 9 of the 15 precursors didn't decompose below 650 °C. Most of the processes that grew the metal burn the ligands of Ru, Rh or Ir, and none confirms the model's growth from a chloride, or of a silicide or an aluminide.", "The model also missed our pass mark on published processes for Co, Cu, Ni, Pt, W and four nitrides, with no silicide or aluminide among them. They were listed beforehand, but the model was then changed after runs on closely related cycles, and a few weren't calculated. In rev-vdW-DF2 it grew the metal in 13 of 15 that did (7 if every adsorbate crowds every other, and 4 in RPBE), though two of those were only a Cu precursor's own decomposition. The count stayed at 13 until more of nitrogen's steps were added, which made it 14, but that came after these results had been seen, so the gain is no test. It grew the metal in just 2 of 12 more that had been set aside as poorer tests. It grew a conducting nitride in 2 of 10 that did, and only from 450 °C. Of 28 that gave an oxide, another nitride or nothing, it wrongly grew the conductor in 11 (4 with that crowding), and nothing in 14. With O₂ or O₃ as the only co-reactant, all 12 processes of Co, Cu, Ni and W really gave oxides, but it gave the metal in 7. It was off by a mean 122 K (23% of the absolute temperature; +89 K with its sign) in 11 lowest reported temperatures of growth, most of all on the nitrides, against 79 K for guessing their median. In 11 temperatures of decomposition, many only bounds and none on Cu or Ni, it was off by 264 K (51%; +264 K), or 135 K (26%; +84 K) with graphite, against 66 K. Those figures count as 650 °C the 2 that didn't grow below that, and the 7 that didn't decompose (1 with graphite).", "Against the tabulated enthalpies of 26 whole reactions of 12 precursors (halides, carbonyls and RuO₄), for each molecule of precursor, the mean absolute error was 1.57 eV (47% of the mean size) in rev-vdW-DF2, 1.59 (47%) in r²SCAN+rVV10, 1.94 (57%) in optB88-vdW and 1.76 (52%) in RPBE. Every one was too far uphill in every method, so the methods' spread doesn't show this error. VASP repeated three of them in all but RPBE, and was a further 0.05 to 0.36 eV uphill (2% to 13% of the error). In rev-vdW-DF2, 93 differences between them of over 0.3 eV (5.1 on average) were 15% off, and 95% had the right sign. So rev-vdW-DF2 missed our pass mark (0.5 eV and 15%). For 3 that burn two precursors' ligands, the mean absolute error was 5.53 eV (8.9% of the mean size) in rev-vdW-DF2, 4.46 (7.1%) in r²SCAN+rVV10, 5.67 (9.1%) in optB88-vdW and 4.88 (7.8%) in RPBE. So rev-vdW-DF2 missed our pass mark (the same).", "Against 15 barriers of small molecules on Ru, Rh, Ir and NiAl, derived from measurements (three are those of functionals that match molecular beams, one of them RPBE), the mean absolute error was 0.41 eV (46% of the mean size) in rev-vdW-DF2, 0.50 (55%) in r²SCAN+rVV10, 0.35 (39%) in optB88-vdW and 0.16 (18%) in RPBE. On average rev-vdW-DF2 put the 7 from the gas 0.56 eV (77%) too low, the 5 splittings on the surface 0.29 eV (31%) too low and the 3 recombinations 0.28 eV (22%) too high. In rev-vdW-DF2, 29 differences between them of over 0.2 eV (0.87 on average) were 58% off, and 86% had the right sign. So rev-vdW-DF2 missed our pass mark (0.2 eV and 25%, with differences under 50% off and 85% right in sign). RPBE met it. Trends between faces are barely tested. No measured case had a halogen, a precursor or a large ligand, or was on Mo or a silicide.", "Against 9 binding energies of H, O and small molecules on Ru, Rh and Ir, derived from measurements, the mean absolute error was 0.33 eV (29% of the mean size) in rev-vdW-DF2, 0.49 (43%) in r²SCAN+rVV10, 0.33 (29%) in optB88-vdW and 0.29 (25%) in RPBE. In rev-vdW-DF2, all of them were too strong. RPBE's error is mostly that of NH₃ and two alkanes, which it binds too weakly or not at all. In rev-vdW-DF2, 7 differences between them of over 0.2 eV (0.61 on average) were 25% off, and 100% had the right sign. So rev-vdW-DF2 missed our pass mark (0.2 eV and 25%, with differences under 50% off and 85% right in sign). Trends between faces are barely tested. No measured case had a halogen, a precursor or a large ligand, or was on Mo or a compound."], "this_network": {"fragments": 60, "steps": {"with a saddle": 122, "with no saddle on their lowest proposed path": 1}, "layers": 11}, "how_steps_are_given": "Each functional's list is the reaction energy and the barrier (electronic, in eV), and log10 of the rate constant per second at 200, 300 and 400 °C. All are for the bare face, and count from reactants that lie apart, so crowding changes them. A rate is the constant times each reactant's coverage, and a landing's is for one site at its dose's pressure. The bonds and the prefactor are rev-vdW-DF2's, and the prefactor goes with the electronic barrier at 300 °C. The lists of fastest steps rank only scissions, chosen transfers and desorption, and not additions or most other reverse steps, which may be faster.", "cycle": {"simulation": "rev-vdW-DF2's at 225 °C", "outcome": "self-limited growth", "its last cycle's balance for each Rh atom, to two figures, without traces but with side reactions, which an endless supply of gas can make huge": "Rh(CH2CHCH2)(CO)2(g) + 4 O2(g) → Rh(s) + 3.8 CO2(g) + 1.2 CO(g) + 1.2 H2(g) + 1.3 H2O(g)", "route": "One closed route along that cycle's net flows, for one unit of Rh. Others run beside it, so its net reaction needn't be the balance.", "net": {"reaction": "Rh(CH2CHCH2)(CO)2(g) + 21/4 O2(g) → Rh(s) + 5 CO2(g) + 5/2 H2O(g)", "electronic energy, and free energy at 200, 300 and 400 °C with each gas at 1 bar, in eV": {"rev-vdW-DF2": [-23.22, -23.45, -23.54, -23.62], "r²SCAN+rVV10": [-23.07, -23.3, -23.39, -23.47], "optB88-vdW": [-23.12, -23.35, -23.44, -23.52], "RPBE": [-22.41, -22.64, -22.72, -22.81]}, "agreement": "The functionals agree on the sign at 300 °C, where they differ by up to 0.82 eV, or 4% of its mean size.", "by_other_methods": {"about": "Enthalpy at 298 K, partly from measurement. The gases and the solid's free atoms are in each method, in Gaussians, with rev-vdW-DF2's vibrations. The atoms condense by their elements' measured enthalpies of sublimation (CRC Handbook, 2000), and a compound forms from its elements in rev-vdW-DF2. It has no spin–orbit coupling, whose lowering of a heavy atom would put deposition further downhill. No rate or simulation uses it. Against the tabulated enthalpies of 12 reductions of gaseous halides and oxides by H₂, the mean absolute error was 0.46 eV (20% of the mean size) in ωB97M-V, 0.55 (23%) in ωB97M(2) and 0.35 (15%) in CCSD(T). So ωB97M-V missed our pass mark (0.5 eV and 15%). On the 26 reactions by which the slabs' methods were checked, the mean absolute error was 0.72 eV (21% of the mean size) in ωB97M-V, 0.85 (25%) in ωB97M(2) and 0.32 (9.4%) in CCSD(T). On the 3 that burn ligands, the mean absolute error was 1.68 eV (2.7% of the mean size) in ωB97M-V, 1.68 (2.7%) in ωB97M(2) and 0.32 (2.1%) in CCSD(T) (on the 1 that gave a value). No scored case had Rh or Ir.", "enthalpy_at_25_°C_eV": {"CCSD(T)": -24.43, "ωB97M-V": -24.49, "ωB97M(2)": -23.99}}}, "doses": [{"dose": "Rh(CH2CHCH2)(CO)2", "sum": "Rh(CH2CHCH2)(CO)2(g) + 4 O* → Rh(s) + 2 CO2(g) + 2 H2O(g) + CHC* + C*", "steps": [{"step": "Rh(CH2CHCH2)(CO)2(g) → Rh(CH2CHCH2)(CO)2*", "rev-vdW-DF2": [-3.73, 0.0, 3.8, 3.7, 3.7], "r²SCAN+rVV10": [-4.36, 0.0, 3.8, 3.7, 3.7], "optB88-vdW": [-3.59, 0.0, 3.8, 3.7, 3.7], "RPBE": [-1.72, 0.0, 3.8, 3.7, 3.7]}, {"step": "Rh(CH2CHCH2)(CO)2* → Rh(CH2CHCH)(CO)2* + H*", "rev-vdW-DF2": [-0.23, 0.33, 10.6, 11.0, 11.4], "r²SCAN+rVV10": [-0.26, 0.34, 10.5, 11.0, 11.3], "optB88-vdW": [-0.24, 0.37, 10.2, 10.7, 11.1], "RPBE": [-0.13, 0.38, 10.1, 10.6, 11.0], "bonds_at_the_saddle": "C–H 1.62 Å", "log10_prefactor": 14.0}, {"step": "Rh(CH2CHCH)(CO)2* → Rh(CO)2* + CH2CHCH*", "rev-vdW-DF2": [-0.27, 0.2, 11.0, 11.3, 11.6], "r²SCAN+rVV10": [-0.33, 0.19, 11.0, 11.4, 11.6], "optB88-vdW": [-0.24, 0.2, 10.9, 11.3, 11.6], "RPBE": [-0.32, 0.17, 11.2, 11.6, 11.8], "bonds_at_the_saddle": "Rh–C 2.65 Å", "log10_prefactor": 13.1}, {"step": "Rh(CO)2* → Rh(CO)* + CO*", "rev-vdW-DF2": [0.14, 0.18, 10.3, 10.6, 10.8], "r²SCAN+rVV10": [0.11, 0.11, 11.1, 11.3, 11.4], "optB88-vdW": [0.18, 0.22, 9.9, 10.2, 10.5], "RPBE": [0.23, 0.35, 8.6, 9.2, 9.6], "bonds_at_the_saddle": "Rh–O 3.03 Å", "log10_prefactor": 12.2}, {"step": "CH2CHCH* → CH2CCH* + H*", "rev-vdW-DF2": [-0.34, 0.24, 11.4, 11.7, 11.9], "r²SCAN+rVV10": [-0.38, 0.25, 11.3, 11.6, 11.8], "optB88-vdW": [-0.31, 0.29, 10.9, 11.3, 11.6], "RPBE": [-0.32, 0.26, 11.2, 11.5, 11.8], "bonds_at_the_saddle": "C–H 1.56 Å", "log10_prefactor": 13.8}, {"step": "CH2CCH* → CHCCH* + H*", "rev-vdW-DF2": [0.21, 0.82, 6.1, 7.3, 8.2], "r²SCAN+rVV10": [0.14, 0.79, 6.4, 7.6, 8.5], "optB88-vdW": [0.29, 0.93, 4.9, 6.4, 7.4], "RPBE": [0.32, 0.93, 4.9, 6.4, 7.4], "bonds_at_the_saddle": "C–H 1.43 Å", "log10_prefactor": 14.6}, {"step": "CHCCH* → CHC* + CH*", "rev-vdW-DF2": [-0.73, 0.86, 4.3, 5.8, 6.9], "r²SCAN+rVV10": [-0.85, 0.86, 4.3, 5.8, 6.9], "optB88-vdW": [-0.63, 0.95, 3.4, 5.1, 6.3], "RPBE": [-0.68, 0.93, 3.6, 5.2, 6.4], "bonds_at_the_saddle": "C–C 1.79 Å", "log10_prefactor": 13.4}, {"step": "Rh(CO)* → Rh* + CO*", "rev-vdW-DF2": [-0.11, 0.23, 10.5, 11.0, 11.3], "r²SCAN+rVV10": [-0.09, 0.24, 10.4, 10.9, 11.2], "optB88-vdW": [-0.16, 0.17, 11.1, 11.5, 11.7], "RPBE": [-0.18, 0.12, 11.7, 11.9, 12.1], "bonds_at_the_saddle": "Rh–C 2.56 Å", "log10_prefactor": 13.0}, {"step": "CH* → C* + H*", "rev-vdW-DF2": [-0.2, 0.64, 7.6, 8.6, 9.3], "r²SCAN+rVV10": [-0.31, 0.61, 8.0, 9.0, 9.6], "optB88-vdW": [-0.14, 0.74, 6.7, 7.8, 8.7], "RPBE": [-0.11, 0.73, 6.7, 7.9, 8.7], "bonds_at_the_saddle": "C–H 1.39 Å", "log10_prefactor": 14.3}, {"step": "Rh* → Rh(s)", "reaction_energy_eV": {"rev-vdW-DF2": -0.83, "r²SCAN+rVV10": -0.84, "optB88-vdW": -0.76, "RPBE": -0.67}}, {"step": "CO* + O* → CO2*", "times": "2", "rev-vdW-DF2": [0.68, 0.94, 2.1, 3.9, 5.1], "r²SCAN+rVV10": [0.67, 1.07, 0.8, 2.8, 4.1], "optB88-vdW": [0.71, 0.95, 2.0, 3.8, 5.0], "RPBE": [0.76, 0.96, 2.0, 3.7, 5.0], "bonds_at_the_saddle": "O–C 1.75 Å", "log10_prefactor": 12.1}, {"step": "CO2* → CO2(g)", "times": "2", "rev-vdW-DF2": [0.43, 0.43, 11.8, 12.6, 13.1], "r²SCAN+rVV10": [0.75, 0.75, 8.4, 9.8, 10.7], "optB88-vdW": [0.4, 0.4, 12.2, 12.9, 13.1], "RPBE": [-0.47, 0.0, 13.0, 13.1, 13.1], "log10_prefactor": 16.4}, {"step": "H* + O* → OH*", "times": "4", "rev-vdW-DF2": [-0.03, 0.83, 4.2, 5.7, 6.7], "r²SCAN+rVV10": [0.03, 0.97, 2.7, 4.4, 5.6], "optB88-vdW": [-0.06, 0.85, 3.9, 5.5, 6.5], "RPBE": [-0.17, 0.78, 4.7, 6.1, 7.1], "bonds_at_the_saddle": "O–H 1.44 Å", "log10_prefactor": 13.0}, {"step": "2 OH* → H2O* + O*", "times": "2", "rev-vdW-DF2": [0.34, 0.34, 9.6, 10.1, 10.4], "r²SCAN+rVV10": [0.41, 0.41, 8.8, 9.4, 9.9], "optB88-vdW": [0.37, 0.37, 9.5, 10.0, 10.3], "RPBE": [0.29, 0.29, 9.6, 10.1, 10.4], "bonds_at_the_saddle": "O–H 1.03 Å, H–O 1.56 Å", "log10_prefactor": 13.1}, {"step": "H2O* → H2O(g)", "times": "2", "rev-vdW-DF2": [0.52, 0.52, 9.7, 10.5, 11.0], "r²SCAN+rVV10": [0.65, 0.65, 8.3, 9.3, 10.0], "optB88-vdW": [0.53, 0.53, 9.6, 10.4, 10.9], "RPBE": [0.12, 0.12, 13.0, 13.1, 13.1], "log10_prefactor": 15.0}]}, {"dose": "O2", "sum": "21/4 O2(g) + CHC* + C* → 3 CO2(g) + 1/2 H2O(g) + 4 O*", "steps": [{"step": "O2(g) → O2*", "times": "21/4", "rev-vdW-DF2": [-1.94, 0.0, 5.2, 5.1, 5.1], "r²SCAN+rVV10": [-1.91, 0.0, 5.2, 5.1, 5.1], "optB88-vdW": [-1.97, 0.0, 5.2, 5.1, 5.1], "RPBE": [-1.27, 0.0, 5.2, 5.1, 5.1]}, {"step": "O2* → 2 O*, with no saddle by assumption", "times": "21/4", "note": "Many starts of O2* fell apart as they relaxed on the learned potential PET-MAD, so the simulation lets it split and rejoin with no saddle, beside any path that has one. DFT didn't test that.", "reaction_energy_eV": {"rev-vdW-DF2": -2.43, "r²SCAN+rVV10": -2.73, "optB88-vdW": -2.43, "RPBE": -2.09}}, {"step": "CHC* + O* → C2* + OH*", "rev-vdW-DF2": [0.81, 1.2, 0.8, 2.8, 4.2], "r²SCAN+rVV10": [0.76, 1.28, -0.1, 2.1, 3.6], "optB88-vdW": [0.76, 1.23, 0.5, 2.5, 4.0], "RPBE": [0.73, 1.21, 0.7, 2.7, 4.2], "bonds_at_the_saddle": "C–H 1.35 Å, H–O 1.28 Å", "log10_prefactor": 13.4}, {"step": "2 OH* → H2O* + O*", "times": "1/2", "values": "as above"}, {"step": "C2* + O* → CCO*", "rev-vdW-DF2": [-1.03, 1.5, -3.6, -0.9, 1.0], "r²SCAN+rVV10": [-0.8, 1.73, -6.1, -2.9, -0.7], "optB88-vdW": [-1.02, 1.52, -3.9, -1.1, 0.8], "RPBE": [-1.4, 1.43, -2.9, -0.3, 1.6], "bonds_at_the_saddle": "C–O 1.90 Å", "log10_prefactor": 12.3}, {"step": "CCO* → CO* + C*", "rev-vdW-DF2": [-1.09, 0.42, 8.6, 9.3, 9.8], "r²SCAN+rVV10": [-1.26, 0.38, 9.1, 9.7, 10.1], "optB88-vdW": [-1.02, 0.51, 7.6, 8.5, 9.1], "RPBE": [-0.99, 0.48, 8.0, 8.8, 9.4], "bonds_at_the_saddle": "C–C 1.69 Å", "log10_prefactor": 13.0}, {"step": "H2O* → H2O(g)", "times": "1/2", "values": "as above"}, {"step": "C* + O* → CO*", "times": "2", "rev-vdW-DF2": [-0.24, 1.76, -6.1, -2.8, -0.5], "r²SCAN+rVV10": [-0.05, 1.95, -8.1, -4.5, -2.0], "optB88-vdW": [-0.37, 1.76, -6.1, -2.8, -0.5], "RPBE": [-0.64, 1.67, -5.1, -2.0, 0.2], "bonds_at_the_saddle": "C–O 1.87 Å", "log10_prefactor": 12.6}, {"step": "CO* + O* → CO2*", "times": "3", "values": "as above"}, {"step": "CO2* → CO2(g)", "times": "3", "values": "as above"}]}]}, "competing_reactions": {"fastest_steps_of_each_reactant_and_ligand": {"Rh(CH2CHCH2)(CO)2*": [{"step": "Rh(CH2CHCH2)(CO)2* → Rh(CH2CHCH2)(CO)* + CO*", "rev-vdW-DF2": [-0.24, 0.15, 12.2, 12.4, 12.6], "r²SCAN+rVV10": [-0.26, 0.14, 12.2, 12.5, 12.7], "optB88-vdW": [-0.27, 0.09, 12.8, 12.9, 13.0], "RPBE": [-0.25, 0.08, 12.9, 13.0, 13.1], "bonds_at_the_saddle": "Rh–C 2.51 Å", "log10_prefactor": 13.7}, {"step": "Rh(CH2CHCH2)(CO)2* → Rh(CO)2* + CH2CHCH2*", "rev-vdW-DF2": [-0.37, 0.24, 11.5, 11.9, 12.2], "r²SCAN+rVV10": [-0.38, 0.31, 10.8, 11.3, 11.7], "optB88-vdW": [-0.44, 0.16, 12.4, 12.6, 12.8], "RPBE": [-0.48, 0.14, 12.6, 12.8, 13.0], "bonds_at_the_saddle": "Rh–C 3.06 Å", "log10_prefactor": 14.1}, {"step": "Rh(CH2CHCH2)(CO)2* → Rh(CH2CHCH)(CO)2* + H*", "values": "as above"}, {"step": "Rh(CH2CHCH2)(CO)2* → Rh(CH2CHCH2)(CO)2(g)", "rev-vdW-DF2": [3.73, 3.73, -20.9, -14.0, -9.1], "r²SCAN+rVV10": [4.36, 4.36, -27.6, -19.5, -13.9], "optB88-vdW": [3.59, 3.59, -19.4, -12.7, -8.1], "RPBE": [1.72, 1.72, 0.5, 3.7, 5.9], "log10_prefactor": 18.8}], "O2*": [{"step": "O2* → 2 O*", "rev-vdW-DF2": [-2.43, 0.05, 12.0, 12.1, 12.1], "r²SCAN+rVV10": [-2.73, 0.03, 12.1, 12.2, 12.2], "optB88-vdW": [-2.43, 0.04, 12.0, 12.1, 12.1], "RPBE": [-2.09, 0.08, 11.7, 11.8, 11.9], "bonds_at_the_saddle": "O–O 1.38 Å", "log10_prefactor": 12.5}, {"step": "O2* → O2(g)", "rev-vdW-DF2": [1.94, 1.94, -3.6, -0.2, 2.2], "r²SCAN+rVV10": [1.91, 1.91, -3.3, 0.1, 2.5], "optB88-vdW": [1.97, 1.97, -4.0, -0.4, 2.0], "RPBE": [1.27, 1.27, 3.4, 5.7, 7.2], "log10_prefactor": 16.9}], "CH2CHCH2*": [{"step": "CH2CHCH2* → CH2CHCH* + H*", "rev-vdW-DF2": [-0.13, 0.35, 10.2, 10.6, 10.9], "r²SCAN+rVV10": [-0.21, 0.31, 10.6, 10.9, 11.2], "optB88-vdW": [-0.04, 0.44, 9.2, 9.8, 10.2], "RPBE": [0.02, 0.48, 8.7, 9.4, 9.9], "bonds_at_the_saddle": "C–H 1.62 Å", "log10_prefactor": 13.7}, {"step": "CH2CHCH2* + O* → CH2CHCH* + OH*", "rev-vdW-DF2": [-0.16, 1.03, 2.9, 4.5, 5.6], "r²SCAN+rVV10": [-0.18, 1.08, 2.3, 4.0, 5.2], "optB88-vdW": [-0.11, 1.13, 1.8, 3.5, 4.8], "RPBE": [-0.15, 1.13, 1.8, 3.6, 4.8], "bonds_at_the_saddle": "C–H 1.43 Å, H–O 1.18 Å", "log10_prefactor": 13.5}], "CO*": [{"step": "CO* → CO(g)", "rev-vdW-DF2": [2.12, 2.12, -6.1, -2.3, 0.3], "r²SCAN+rVV10": [2.33, 2.33, -8.4, -4.2, -1.3], "optB88-vdW": [2.06, 2.06, -5.5, -1.8, 0.7], "RPBE": [1.66, 1.66, -1.3, 1.7, 3.7], "log10_prefactor": 16.3}, {"step": "CO* → C* + O*", "rev-vdW-DF2": [0.24, 2.0, -8.6, -5.0, -2.5], "r²SCAN+rVV10": [0.05, 2.01, -8.7, -5.1, -2.5], "optB88-vdW": [0.37, 2.13, -10.0, -6.1, -3.4], "RPBE": [0.64, 2.31, -11.9, -7.7, -4.8], "bonds_at_the_saddle": "C–O 1.87 Å", "log10_prefactor": 12.6}]}, "the_precursor_alone": {"about": "One dose and purge of the precursor on the clean face at 400 °C, in rev-vdW-DF2's simulation.", "gases_given_off_less_taken_up_per_nm2": {"H2(g)": 10, "CO(g)": 8.7, "Rh(CH2CHCH2)(CO)2(g)": -4.4, "C2H2(g)": 0.49}, "left_on_each_nm2": {"C*": 12}, "one_of_its_routes": "Rh(CH2CHCH2)(CO)2(g) → Rh(s) + 2 CO(g) + 5/2 H2(g) + 3 C*", "steps": [{"step": "Rh(CH2CHCH2)(CO)2(g) → Rh(CH2CHCH2)(CO)2*", "values": "as above"}, {"step": "Rh(CH2CHCH2)(CO)2* → Rh(CH2CHCH)(CO)2* + H*", "values": "as above"}, {"step": "Rh(CH2CHCH)(CO)2* → Rh(CO)2* + CH2CHCH*", "values": "as above"}, {"step": "Rh(CO)2* → Rh(CO)* + CO*", "values": "as above"}, {"step": "CH2CHCH* → CH2CCH* + H*", "values": "as above"}, {"step": "CH2CCH* → CHCCH* + H*", "values": "as above"}, {"step": "CHCCH* → CHC* + CH*", "values": "as above"}, {"step": "Rh(CO)* → Rh* + CO*", "values": "as above"}, {"step": "CHC* → C2* + H*", "rev-vdW-DF2": [0.84, 1.5, -1.5, 1.1, 2.9], "r²SCAN+rVV10": [0.73, 1.49, -1.4, 1.2, 3.0], "optB88-vdW": [0.82, 1.49, -1.4, 1.1, 3.0], "RPBE": [0.9, 1.55, -2.1, 0.6, 2.5], "bonds_at_the_saddle": "C–H 1.63 Å", "log10_prefactor": 14.3}, {"step": "C2* → 2 C*", "rev-vdW-DF2": [-1.88, 0.79, 4.3, 5.7, 6.7], "r²SCAN+rVV10": [-2.01, 0.79, 4.3, 5.7, 6.7], "optB88-vdW": [-1.68, 0.91, 3.0, 4.6, 5.8], "RPBE": [-1.75, 0.85, 3.7, 5.2, 6.3], "bonds_at_the_saddle": "C–C 1.80 Å", "log10_prefactor": 12.7}, {"step": "CO* → CO(g)", "times": "2", "values": "as above"}, {"step": "CH* → C* + H*", "values": "as above"}, {"step": "2 H* → H2*, with no saddle by assumption", "times": "5/2", "note": "Many starts of H2* fell apart as they relaxed on the learned potential PET-MAD, so the simulation lets it split and rejoin with no saddle, beside any path that has one. DFT didn't test that.", "reaction_energy_eV": {"rev-vdW-DF2": 0.99, "r²SCAN+rVV10": 1.2, "optB88-vdW": 0.89, "RPBE": 0.8}}, {"step": "H2* → H2(g)", "times": "5/2", "rev-vdW-DF2": [0.05, 0.05, 11.3, 11.2, 11.2], "r²SCAN+rVV10": [0.08, 0.08, 11.0, 11.0, 11.0], "optB88-vdW": [0.07, 0.07, 11.1, 11.1, 11.1], "RPBE": [-0.05, 0.0, 12.4, 12.1, 11.9], "log10_prefactor": 11.7}, {"step": "Rh* → Rh(s)", "values": "as above"}]}, "by_thermodynamics": {"about": "Each reactant's most favourable overall reaction by itself or with the film, whatever its rate, among the calculated solids and this network's gases, by rev-vdW-DF2's free energy at 300 °C.", "Rh(CH2CHCH2)(CO)2": {"reaction": "Rh(CH2CHCH2)(CO)2(g) → Rh(s) + 11/4 C(s) + CO2(g) + 5/4 CH4(g)", "electronic energy, and free energy at 200, 300 and 400 °C with each gas at 1 bar, in eV": {"rev-vdW-DF2": [-2.98, -3.39, -3.47, -3.55], "r²SCAN+rVV10": [-3.1, -3.51, -3.59, -3.67], "optB88-vdW": [-2.92, -3.33, -3.41, -3.49], "RPBE": [-2.18, -2.58, -2.67, -2.74]}, "agreement": "The functionals agree on the sign at 300 °C, where they differ by up to 0.92 eV, or 28% of its mean size."}, "O2": {"reaction": "Rh(s) + O2(g) → RhO2(s)", "electronic energy, and free energy at 200, 300 and 400 °C with each gas at 1 bar, in eV": {"rev-vdW-DF2": [-2.83, -1.84, -1.65, -1.45], "r²SCAN+rVV10": [-3.03, -2.04, -1.85, -1.66], "optB88-vdW": [-3.05, -2.07, -1.87, -1.68], "RPBE": [-1.83, -0.85, -0.65, -0.46]}, "agreement": "The functionals agree on the sign at 300 °C, where they differ by up to 1.22 eV, or 81% of its mean size."}}, "decomposition_in_the_gas": {"method": "Single points in Gaussian bases in our DFT code, on PBE0-D3(BJ) structures, for the single steps that a search with the learned potential OrbMol-v2 found likeliest. Saddles have transition-state theory's rates, and bonds that break without one a ceiling, from rejoining at every collision. The rates are for 10 Pa of the vapour in 100 Pa of N2, and are forward ones alone, so less is lost where the products rejoin. Surfaces, chains and routes of several steps aren't counted, and can be far faster. Against 5 measured rates of silanes' and aluminium alkyls' eliminations at high pressure, the rates were off by a mean factor of 18.1 in ωB97M-V, 19.8 in PBE0-D3(BJ) and 86.0 in r²SCAN-D4. As free-energy barriers, in ωB97M-V, 8 differences between them of over 0.2 eV (0.68 on average) were 29% off, and 100% had the right sign. So ωB97M-V missed our pass mark (tenfold, with differences under 50% off and 85% right in sign). No transition metal's rate was checked, nor the slowing at low pressure. These rates aren't in the simulation.", "Rh(CH2CHCH2)(CO)2": {"fastest_at_400_°C": "Rh(CH2CHCH2)(CO)2 → Rh(CH2CHCH2)(CO) + CO", "log10 of a ceiling on the calculated channels' forward rate per second at 200, 300 and 400 °C": {"ωB97M-V": [-1.3, 1.8, 3.7], "PBE0-D3(BJ)": [-3.8, 0.0, 2.5], "r²SCAN-D4": [-5.3, -1.3, 1.5], "ωB97M(2)": [-3.3, 0.4, 2.8], "CCSD(T)": [-2.2, 1.2, 3.3]}}, "O2": {"fastest_at_400_°C": "O2 → 2 O", "log10 of a ceiling on the calculated channels' forward rate per second at 200, 300 and 400 °C": {"ωB97M-V": [-48.3, -38.7, -32.0], "PBE0-D3(BJ)": [-49.1, -39.4, -32.5], "r²SCAN-D4": [-51.4, -41.2, -34.1], "ωB97M(2)": [-47.9, -38.4, -31.7], "CCSD(T)": [-45.8, -36.6, -30.2]}}}}, "simulated_growth": {"about": "Simulated every 25 °C. Growth is the metal's atoms a nm² in the last cycle, and counts from 0.15. It's unlimited, as in chemical vapour deposition, if it's over 30 or if a dose of the precursor by itself still deposits over a quarter as much after 200 to 1,900 s of it, on the shared steps, which lack any traps or routes that this cycle's add. That deposit may then still be changing, by tenfold or more. What one reactant deposits otherwise is named at about that share, and etching is a net loss of the metal. Such rates assume an endless supply of gas. Self-limited growth needn't be saturated, since the cycle may clear the residues that stop a reactant by itself. A window is where growth is self-limited, the metal's share of the deposit is within 9 at.% of the film's, the precursor doesn't go on depositing with its residues, and no foreign solid is named. One is named only if it's favoured at the end of every dose (in unlimited growth, of the precursor's), among the elements and the incomplete set of compounds, nearly all binary, that were calculated. The face also has to hold over one atom a nm² of each of its foreign elements, even if only in whole ligands, so a solid may be favoured within a window too. Of several, the one that gains most for each of its atoms is named, though another may be more stable. All four functionals put every checked deposition from a halide, a carbonyl or RuO4 too far uphill, by about half of its enthalpy's mean size, so a lack of growth, or etching, may be false even where they agree.", "doubt": "The precursor's carbon has no sink in the model's main runs, so any that stays shuts the face, and limits the growth by assumption. A lack of deposition by the precursor alone, or a window's upper end, is therefore no sign that it's stable. In the other limit, if its carbon can also become graphite with no barrier, which may be too easy, the precursor alone first goes on depositing at 175 °C in rev-vdW-DF2. Only bare C atoms and chains become graphite, so any other fragments can jam the face, and delay that by over 100 K. RhO2 leaves as fast as its vapour pressure in the model allows at 350 to 425 °C in RPBE. That rate is an upper bound, and the pressure can be several powers of ten off, so any etching, onset or end of growth there is unsure. Near or below the simulated amounts of C* and O*, DFT's layers rebuild the face or react, so their saturation is unsure, and a real face may go on reacting.", "rev-vdW-DF2": {"outcomes": {"50 to 650 °C": "self-limited growth"}, "°C": [100, 150, 200, 250, 300, 350, 400], "Rh in a cycle": [4.5, 4.7, 4.9, 4.8, 4.7, 4.6, 4.5], "Rh from the precursor alone, with no sink for its carbon": [0, 0, 0, 0, 0, 0, 0], "Rh from the precursor alone, if its residues can form solids, and its carbon graphite, with no barrier": [0, 0.024, 2.8, 18, 170, 1600, 11000], "C left in broken ligands by its first dose": [7.7, 13, 13, 13, 13, 12, 12]}, "r²SCAN+rVV10": {"outcomes": {"50 to 650 °C": "self-limited growth"}, "°C": [100, 150, 200, 250, 300, 350, 400], "Rh in a cycle": [3.5, 5.1, 5.1, 4.9, 4.7, 4.6, 4.5], "Rh from the precursor alone, with no sink for its carbon": [0.019, 0, 0, 0, 0, 0, 0], "Rh from the precursor alone, if its residues can form solids, and its carbon graphite, with no barrier": [0.0078, 0.031, 2.0, 20, 200, 1800, 13000], "C left in broken ligands by its first dose": [6.8, 12, 13, 13, 13, 13, 12]}, "optB88-vdW": {"outcomes": {"50 to 650 °C": "self-limited growth"}, "°C": [100, 150, 200, 250, 300, 350, 400], "Rh in a cycle": [4.7, 4.8, 5.0, 5.1, 5.2, 5.1, 4.9], "Rh from the precursor alone, with no sink for its carbon": [0, 0, 0, 0, 0, 0, 0], "Rh from the precursor alone, if its residues can form solids, and its carbon graphite, with no barrier": [0.013, 0.03, 2.2, 20, 190, 1800, 12000], "C left in broken ligands by its first dose": [9.6, 13, 13, 13, 13, 12, 12]}, "RPBE": {"outcomes": {"50 °C": "no growth of Rh, with solid C favoured", "75 °C": "self-limited growth, with solid C favoured", "100 to 400 °C": "self-limited growth", "425 to 650 °C": "etching"}, "°C": [100, 150, 200, 250, 300, 350, 400], "Rh in a cycle": [3.1, 4.5, 4.4, 4.3, 4.0, 3.7, 1.3], "Rh from the precursor alone, with no sink for its carbon": [0, 0, 0, 0, 0, 0, 0], "Rh from the precursor alone, if its residues can form solids, and its carbon graphite, with no barrier": [0, 0.0057, 0.76, 11, 74, 790, 7000], "C left in broken ligands by its first dose": [11, 10, 10, 10, 9.3, 8.6, 8.4], "at_50_°C_where_the_cycles_give_no_growth": {"left_on_each_nm2": {"O*": 9.6, "CHC*": 6.6, "C*": 0.23}, "most_limiting_step": "CHC* + O* → C2* + OH*, in the dose and purge of O2. Its barrier on the bare face is 1.21 eV. Made ten times faster both ways, it raises the growth a few cycles later from 0.071 to 0.41, the most of 25 tried that pile up no residue. Over the last 20 of 200 more cycles the mean growth is 0.4 with that haste, and 0.071 without."}}, "rev-vdW-DF2, if every adsorbate crowds every other": {"50 °C": "no growth of Rh, with solid RhO2 favoured", "75 to 100 °C": "no growth of Rh, with solid C favoured", "125 to 175 °C": "self-limited growth, with solid C favoured", "200 °C": "self-limited growth", "225 to 250 °C": "no growth of Rh, with solid RhO2 favoured", "275 to 650 °C": "self-limited growth"}}, "one_simulated_cycle": {"about": "Cycle 3 of rev-vdW-DF2's simulation at 225 °C, on each nm². Only the largest amounts are given.", "doses": [{"dose": "Rh(CH2CHCH2)(CO)2", "gases_given_off_less_taken_up": {"H2(g)": 5.8, "CO(g)": 5.8, "CO2(g)": 5.2, "Rh(CH2CHCH2)(CO)2(g)": -4.8, "H2O(g)": 3.9}, "left_after_its_purge": {"CHC*": 4.8, "C*": 3.6}}, {"dose": "O2", "gases_given_off_less_taken_up": {"O2(g)": -20, "CO2(g)": 13, "H2O(g)": 2.4}, "left_after_its_purge": {"O*": 10}}]}, "simulated_window_up_to_400_°C": {"rev-vdW-DF2": "50 to 400 °C", "r²SCAN+rVV10": "50 to 400 °C", "optB88-vdW": "50 to 400 °C", "RPBE": "100 to 400 °C", "agreement": "All have one, and share 100 to 400 °C.", "rev-vdW-DF2, if every adsorbate crowds every other": "200 and 275 to 400 °C", "what the precursor's own deposition leaves of each window if its carbon can also become graphite with no barrier": {"rev-vdW-DF2": "50 to 175 °C", "r²SCAN+rVV10": "50 to 175 °C", "optB88-vdW": "50 to 175 °C", "RPBE": "100 to 200 °C"}, "caveat": "Within rev-vdW-DF2's window, a long dose of the precursor by itself favours solid C. It might go on decomposing on that solid, which the model can't show, so a real window may end far lower.", "solids_within_a_cycle": "At 225 °C rev-vdW-DF2 favours solid C after Rh(CH2CHCH2)(CO)2, by 0.90 eV an atom; and RhO2 after O2, by 0.50 eV an atom. The model keeps such atoms on top, for another dose to remove, so a real film may be less pure, or that solid.", "self-limited growth, without the window's other conditions": {"rev-vdW-DF2": "50 to 400 °C", "r²SCAN+rVV10": "50 to 400 °C", "optB88-vdW": "50 to 400 °C", "RPBE": "75 to 400 °C"}}}